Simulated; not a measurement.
{"formula": "KZnScCl6", "space_group": "P-31c", "property": "refractive index and optical absorption", "method": {"name": "r²SCAN+rVV10 by independent particles, moved to HSE06's gap, without excitons, local fields, phonons or spin–orbit coupling", "program": "dft", "known_error": "In our tests on 54 crystals with direct gaps over 1.2 eV, it missed the refractive index measured below the gap by 3% on average, while Abbe numbers were about a quarter too high, and absorption near the edge was often only half the measured."}, "notes": ["The onsets rest on HSE06's gap, which is too narrow in such halides, and leave out excitons, which lower a real edge and so take back part of that error. In our tests on five, that gap lay from 1.5 eV under the measured edge of absorption to 0.3 above it.", "The remaining notes are on the crystal's structure and ground state.", "The gap of a halide in r²SCAN+rVV10 is typically 25 to 35% too narrow, by our tests."], "values": {"refractive_index_at_long_wavelengths": 1.73, "electronic_permittivity": 2.98, "refractive_index_at_589_nm": 1.76, "refractive_index_at_589_nm_by_polarisation": {"across c": 1.77, "along c": 1.74}, "birefringence_at_long_wavelengths": 0.025, "birefringence_at_589_nm": 0.029, "abbe_number": 35, "onset_of_direct_absorption_at_1_per_μm_eV": 5.34, "onset_above_band_gap_eV": 0.02, "onset_of_direct_absorption_at_10_per_μm_eV": 5.7, "direct_absorption_at_589_nm_per_μm": 0, "efficiency_of_an_ideal_solar_cell_0.5_μm_thick_by_direct_absorption_percent": 0.0}, "structure": {"cell": {"a": 6.413, "c": 13.47}, "sites": [["K", "2b", 0, 0, 0], ["Zn", "2c", "1/3", "2/3", 0.25], ["Sc", "2d", "2/3", "1/3", 0.25], ["Cl", "12i", 0.0037, 0.3728, 0.1448]], "relaxed_in": "r²SCAN+rVV10", "starting_structure": "a calculated one from the Alexandria database"}, "ground_state": {"method": "r²SCAN+rVV10", "program": "dft", "energy_above_hull_meV_per_atom": 15, "magnetic_order": "none"}, "notes_on_the_results": {"notes": ["Every transition is moved up by 1.14 eV, which makes the least direct gap 5.33 eV, as in HSE06. That is also its band gap.", "The transition across r²SCAN+rVV10's least direct gap, at Γ, is weak: its Kane energy 2|p|²/m is 0.38 eV, as a mean over polarisations (0.57 across c and 0.00 along c). Several states lie at each end, and the Kane energy is summed over those at one end. The first transition at that point whose mean Kane energy is 1 eV or more lies 0.37 eV higher.", "Some polarisation reaches 1 per μm at 5.34 eV, and at 5.49 eV all of them do, a spread of 0.16 eV. By axis, it is first reached at 5.34 eV across c and 5.49 eV along c.", "Up to 12 eV, the mean ε₂, smoothed by 0.1 eV, has peaks of 2.8 at 6.1 eV, 3.5 at 8.3 eV, 4.3 at 9.8 eV and 3.4 at 10.5 eV."]}, "run_times": {"this_property": ["HSE06 single point with band energies (18 atoms, 12 k-points, bands at 4 k-points): 14 s on 16 vCPUs (AMD EPYC).", "r²SCAN+rVV10 single point with independent-particle optics (18 atoms, 48 k-points, 170 bands, k·p interpolation between the k-points): 76 s on 4 vCPUs (Intel Xeon).", "r²SCAN+rVV10 single point with independent-particle optics (18 atoms, 48 k-points, 1 k-point for the optics, 53 empty bands): 54 s on 4 vCPUs (Intel Xeon).", "Together these used 12 vCPU-minutes."]}}